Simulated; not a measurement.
{"formula": "TlGa(SeO4)2", "space_group": "C2/m", "property": "orbital make-up of the electronic states", "method": {"name": "r²SCAN, with Löwdin's projections of the states", "program": "our DFT code", "known_error": "In our tests on 61 crystals, our DFT code and VASP agreed within 0.05 eV on a centre and 1 point on a share nine times in ten, but another choice of orbitals often changes a share by 10 to 60% of itself, and typically moves a centre by 0.1 eV, or by 0.3 for an early metal's d and 0.7 for a metal's p."}, "notes": ["Our DFT code projects the states on free atoms' orbitals, made orthogonal by Löwdin's method, and our own script averages over energy, so counts and shares are approximate.", "A shell's centre is the mean energy of the middle 80% of its filled states, over all its element's atoms, and its marks are the means around their 10% and 90% points. Its count includes its share of the bonds, so a formally empty shell has one too.", "What a shell has below the lowest energy that is counted, as in the 2s bands of N, O and F, is left out, so its count can be short.", "Energies are from the valence-band top, and states are counted down to −12 eV, or −17 for Tl 6s and Ga 4s. A shell may have gaps between its marks, so its centre is a mean and needn't be a level. Weight in a distant band can pull a mark far out, and the centre too.", "The shares of the highest filled and the lowest empty state are means over any states that are degenerate with them. Those within 0.3 eV can differ, since a flatter band nearby can outweigh that state.", "The rest of the states lies in shells that aren't named, such as most elements' outer s, or in no orbital, as between the atoms.", "These states are calculated without spin–orbit coupling, which would split Se 4p and Tl 6p.", "The remaining notes are on the crystal's structure and ground state.", "The gap in r²SCAN is typically 20 to 30% too narrow, by our tests."], "structure": {"cell": {"a": 8.254, "b": 5.38, "c": 8.275, "beta": 96.23}, "sites": [["Tl", "2a", 0, 0, 0], ["Ga", "2c", 0, 0, 0.5], ["Se", "4i", 0.3767, 0, 0.6899], ["O", "4i", 0.2359, 0, 0.5327], ["O", "4i", 0.3146, 0, 0.8684], ["O", "8j", 0.0053, 0.2523, 0.326]], "relaxed_in": "r²SCAN", "starting_structure": "a calculated one from the Alexandria database"}, "values": {"filled_shells": {"Tl 6s": {"electrons_per_atom": 2.0, "centre_eV": -1.51, "lower_mark_eV": -3.7, "upper_mark_eV": -0.1}, "Tl 6p": {"electrons_per_atom": 0.4, "centre_eV": -2.55, "lower_mark_eV": -5.9, "upper_mark_eV": -1.1}, "Ga 4s": {"electrons_per_atom": 0.5, "centre_eV": -7.38, "lower_mark_eV": -10.7, "upper_mark_eV": -3.0}, "Ga 4p": {"electrons_per_atom": 0.8, "centre_eV": -5.41, "lower_mark_eV": -9.8, "upper_mark_eV": -2.3}, "Se 4p": {"electrons_per_atom": 1.4, "centre_eV": -5.51, "lower_mark_eV": -7.0, "upper_mark_eV": -3.2}, "O 2p": {"electrons_per_atom": 4.8, "centre_eV": -2.4, "lower_mark_eV": -6.5, "upper_mark_eV": -0.6}}, "shares_within_0.3_eV_of_the_valence_band_top_percent": {"O 2p": 63, "Tl 6s": 34, "Se 4p": 1, "the rest": 2}, "shares_within_0.3_eV_of_the_conduction_band_bottom_percent": {"O 2p": 31, "Ga 4s": 17, "Tl 6p": 11, "Se 4p": 2, "Tl 6s": 1, "Ga 4p": 1, "the rest": 37}, "shares_of_the_highest_filled_state_percent": {"O 2p": 49, "Tl 6s": 48, "Se 4p": 1, "the rest": 2}, "shares_of_the_lowest_empty_state_percent": {"O 2p": 27, "Ga 4s": 17, "Tl 6p": 15, "Se 4p": 3, "the rest": 38}}, "ground_state": {"method": "r²SCAN", "program": "our DFT code", "energy_above_hull_meV_per_atom": 0, "magnetic_order": "none"}, "run_times": {"this_property": ["Our DFT code, r²SCAN single point with density of states (12 atoms, 108 k-points, 1,183-point k-mesh for the density of states): 29 s on 16 vCPUs (Intel Xeon)."]}}